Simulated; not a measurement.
{"formula": "BaSn5", "space_group": "P6/mmm", "property": "orbital make-up of the electronic states", "method": {"name": "r²SCAN, with Löwdin's projections of the states", "program": "our DFT code", "known_error": "In our tests on 61 crystals, our DFT code and VASP agreed within 0.05 eV on a centre and 1 point on a share nine times in ten, but another choice of orbitals often changes a share by 10 to 60% of itself, and typically moves a centre by 0.1 eV, or by 0.3 for an early metal's d and 0.7 for a metal's p."}, "notes": ["Our DFT code projects the states on free atoms' orbitals, made orthogonal by Löwdin's method, and our own script averages over energy, so counts and shares are approximate.", "A shell's centre is the mean energy of the middle 80% of its filled states, over all its element's atoms, and its marks are the means around their 10% and 90% points. Its count includes its share of the bonds, so a formally empty shell has one too.", "Energies are from the Fermi level, and states are counted down to −17 eV. A shell may have gaps between its marks, so its centre is a mean and needn't be a level. Weight in a distant band can pull a mark far out, and the centre too.", "Densities of states are of both spins, and are converged to about 5%, except beside narrow peaks and in dips. Those at the Fermi level are averaged over about 0.1 eV, so beside a steep edge they take in its tail.", "The rest of the states lies in shells that aren't named, such as most elements' outer s, or in no orbital, as between the atoms. Most metals' empty p shells aren't projected on, so their neighbours' counts and shares take in part of that weight.", "The empty d shell of Ba is projected on for the shares, and not for the counts.", "The d shell of Ba is wide enough to take in part of the neighbours' states, so its weight at the Fermi level can be too high.", "These states are calculated without spin–orbit coupling, which would split Ba 5p and Sn 5p.", "The remaining notes are on the crystal's structure and ground state.", "A real form can lie above another if it is made at high pressure or temperature. DFT can also misrank two forms, as r²SCAN puts rutile above anatase, and hcp Co above bcc.", "r²SCAN puts grey tin, the reference for Sn, about 0.1 eV per atom too far below white tin, the metal (against the real difference in Mehl et al., arXiv:2010.07168). So a metal's formation energy can be about 0.1 eV too high for each Sn atom, as our fit to measured intermetallics also finds, with a wide scatter. That changes its energy above the hull only where elemental Sn is a competing phase."], "caution": "The crystal's structure or ground state is in some doubt; see the notes after the results.", "values": {"filled_shells": {"Ba 5p": {"electrons_per_atom": 6.0, "centre_eV": -14.15, "lower_mark_eV": -14.2, "upper_mark_eV": -13.9}, "Sn 5s": {"electrons_per_atom": 1.6, "centre_eV": -6.84, "lower_mark_eV": -10.0, "upper_mark_eV": -2.4}, "Sn 5p": {"electrons_per_atom": 2.6, "centre_eV": -2.92, "lower_mark_eV": -8.1, "upper_mark_eV": -0.6}}, "states_at_the_fermi_level_per_eV_per_atom": 0.48, "mean_states_per_eV_per_atom_in_ranges_from_the_fermi_level": {"−1.5 to 0 eV": 0.48, "−0.3 to 0 eV": 0.47, "0 to 0.3 eV": 0.4, "0 to 1.5 eV": 0.46}, "shares_at_the_fermi_level_percent": {"Sn 5p": 72, "Sn 5s": 14, "Ba 5d": 10, "the rest": 4}, "states_at_the_fermi_level_per_eV_per_atom_of_its_element": {"Ba 5d": 0.29, "Sn 5s": 0.081, "Sn 5p": 0.42}}, "structure": {"cell": {"a": 5.395, "c": 7.233}, "sites": [["Ba", "1a", 0, 0, 0], ["Sn", "1b", 0, 0, 0.5], ["Sn", "4h", "1/3", "2/3", 0.2966]], "relaxed_in": "r²SCAN", "starting_structure": "a calculated one from the Materials Project"}, "ground_state": {"method": "r²SCAN", "program": "our DFT code", "energy_above_hull_meV_per_atom": 69, "magnetic_order": "none"}, "notes_on_the_results": {"notes": ["Within 1.5 eV of the Fermi level the density of states, per eV and atom and averaged over about 0.1 eV, is highest (0.65) at −1.05 eV. Within 1.5 eV of the Fermi level it is lowest (0.35) at −0.45 eV.", "The remaining notes are on the crystal's structure and ground state.", "Another structure of this formula, one built by analogy with a form of BaGe₅, in space group Imma, lies 20 meV per atom below the crystal."]}, "run_times": {"this_property": ["Our DFT code, r²SCAN single point with density of states, 2 runs (6 atoms, 320 k-points, 1,764-point k-mesh for the density of states): 21 to 25 s each on 4 vCPUs (AMD EPYC).", "Of these, the runs added for the analysis of the shells (methods run: r²SCAN) used 1.7 vCPU-minutes.", "Of these, the runs added for the analysis of the Fermi level (methods run: r²SCAN) used 84 vCPU-seconds.", "A calculation may also rest on runs that weren't added for it."]}}